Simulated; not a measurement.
{"formula": "Pm6TeO12", "space_group": "R-3", "property": "refractive index and optical absorption", "method": {"name": "r²SCAN by independent particles, moved to HSE06's gap, without excitons, local fields, phonons or spin–orbit coupling", "program": "our DFT code", "known_error": "We have no test with 4f electrons held in the core, and in our tests on 54 other crystals with direct gaps over 1.2 eV, it missed the refractive index measured below the gap by 3% on average."}, "notes": ["If p, d or f levels of Te form a band edge, spin–orbit coupling mixes them, which can brighten a weak or forbidden transition, though not one that parity forbids, and can shrink the spread between polarisations. The 4f electrons of Pm are held in the core, so every transition from or to them is missing, and the real crystal can absorb light below these onsets.", "The remaining notes are on the crystal's structure and ground state.", "Pm is calculated as trivalent, with its 4f electrons held in the core, so their moment and levels are left out. Its PAW file is pslibrary's, regenerated with an added f projector that was set by agreement with VASP.", "The gap in r²SCAN is usually too narrow, but the 4f levels that are left out, above all Pr's and Tb's, can really lie inside a wide gap, and make the real one narrower still.", "The ground state's values with spin–orbit coupling are our DFT code's without it, plus the changes that VASP finds in r²SCAN, since our DFT code can't add it with our PAW files that hold 4f electrons in the core."], "structure": {"cell": {"a": 10.094, "c": 9.652}, "sites": [["Pm", "18f", 0.0447, 0.255, 0.645], ["Te", "3a", 0, 0, 0], ["O", "18f", 0.0357, 0.226, 0.4033], ["O", "18f", 0.0419, 0.1808, 0.8914]], "relaxed_in": "r²SCAN", "starting_structure": "a calculated one from the Open Quantum Materials Database"}, "values": {"refractive_index_at_long_wavelengths": 1.95, "electronic_permittivity": 3.81, "refractive_index_at_589_nm": 1.99, "refractive_index_at_589_nm_by_polarisation": {"across c": 1.99, "along c": 1.98}, "birefringence_at_long_wavelengths": 0.014, "birefringence_at_589_nm": 0.013, "abbe_number": 41, "onset_of_direct_absorption_at_1_per_μm_eV": 4.57, "onset_above_band_gap_eV": 0.2, "onset_of_direct_absorption_at_10_per_μm_eV": 5.71, "direct_absorption_at_589_nm_per_μm": 0, "efficiency_of_an_ideal_solar_cell_0.5_μm_thick_by_direct_absorption_percent": 0.0}, "ground_state": {"method": "r²SCAN", "program": "our DFT code", "energy_above_hull_meV_per_atom": 0, "magnetic_order_without_4f_moments": "none"}, "notes_on_the_results": {"notes": ["Every transition is moved up by 1.03 eV, which makes the least direct gap 4.56 eV, as in HSE06. The band gap in HSE06 is 4.37 eV, and without phonons nothing is absorbed between the two.", "The transition across r²SCAN's least direct gap, at Γ, is weak: its Kane energy 2|p|²/m is 0.28 eV, as a mean over polarisations (0.41 across c and 0.00 along c). That is summed over the 2 transitions within about 0.03 eV of the lowest. The first transition at that point whose mean Kane energy is 1 eV or more lies 0.06 eV higher.", "Some polarisation reaches 1 per μm at 4.56 eV, and at 5.09 eV all of them do, a spread of 0.52 eV. By axis, it is first reached at 5.09 eV across c and 4.56 eV along c.", "Up to 12 eV, the mean ε₂, smoothed by 0.1 eV, has a peak of 6.5 at 10.1 eV.", "The onsets share the error of HSE06's gap. In our tests on crystals other than halides to which it gave 4 to 6 eV, HSE06 missed 14 measured band gaps by 0.4 eV on average, nearly always too narrow, and 28 edges of absorption by as much, either way."]}, "run_times": {"this_property": ["Our DFT code, HSE06 single point with band energies (19 atoms, 3×3×3 k-mesh, bands at 4 k-points): 64 s on 16 vCPUs (AMD EPYC).", "Our DFT code, r²SCAN single point with independent-particle optics (19 atoms, 81 k-points, 167 bands, k·p interpolation between the k-points): 2.1 min on 4 vCPUs (Intel Xeon).", "Our DFT code, r²SCAN single point with independent-particle optics (19 atoms, 81 k-points, 1 k-point for the optics, 64 empty bands): 32 s on 4 vCPUs (Intel Xeon).", "Together these used 28 vCPU-minutes."]}}